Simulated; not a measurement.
{"formula": "Fe3Ir4Al8", "space_group": "Pm-3m", "property": "magnetic moments under pressure", "method": {"name": "r²SCAN, from cells of slightly less and more volume with the shape and atoms relaxed, at 0 K", "program": "dft", "known_error": "In our tests of r²SCAN on three strongly magnetic metals, the net moment's fall with pressure was within 12% of the measured one in two of them, but three times too small in YFe₂, and in 29 crystals whose d ln m/d ln V was 1 or more, another meta-GGA found no magnetic order in half, and typically differed by a factor of two in the rest."}, "notes": ["The values leave out spin–orbit coupling.", "The remaining notes are on the crystal's structure and ground state.", "r²SCAN puts the magnetic metals Cr, Fe and Co too low in energy beside many of their compounds, so one that has been made can seem unstable, most of all where that element is among its competing phases.", "r²SCAN can give a metal moments that are too large, or that the real one lacks, and can choose the wrong order."], "values": {"log_moment_slope_with_log_volume": 13.7, "hydrostatic_bulk_modulus_GPa": 172}, "structure": {"cell": {"a": 5.86}, "sites": [["Fe", "3c", 0, 0.5, 0.5], ["Ir", "1b", 0.5, 0.5, 0.5], ["Ir", "3d", 0.5, 0, 0], ["Al", "8g", 0.252, 0.252, 0.252]], "relaxed_in": "r²SCAN", "starting_structure": "a guess, made by putting other elements into another crystal's structure, and relaxing or resizing it with learned potentials"}, "ground_state": {"method": "r²SCAN", "program": "dft", "energy_above_hull_meV_per_atom": 18, "magnetic_order": "antiferromagnetic"}, "notes_on_the_results": {"notes": ["With 2% less and more volume (steps of 0.02 in ln V), and the shape and atoms relaxed, in the same magnetic order, the pressure changes by +3.65 and −3.24 GPa, which is a bulk modulus of 172 GPa.", "The integral of the spin density's size, which is 0.23 μB per atom, changes by −28.40% when squeezed and by +26.56% when stretched, so d ln m/d ln V is 13.74."]}, "run_times": {"this_property": ["r²SCAN relaxation in a fixed cell, 6 runs (30 atoms, 6×6×6 k-mesh, spin-polarised): from 49 s (1 step) to 1.8 min (3 steps) on 16 vCPUs (AMD EPYC), summing to 6.9 min."]}}